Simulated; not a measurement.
{"formula": "Sc7GeS5", "space_group": "Cmcm", "property": "Bader charges", "method": {"name": "r²SCAN, with Bader's analysis of the density", "program": "our DFT code", "known_error": "In our tests on over 100 crystals, our DFT code's and VASP's mean charges of an element differed by 0.01 e in the median, and by about 0.3 e at most, in perchlorates, where our DFT code's match a calculation with all the electrons."}, "notes": ["Sites are numbered by element in the order of the structure's list, and are given only where an element's atoms differ by 0.05 e or more.", "A Bader charge is not an oxidation state: in a salt it's usually smaller, and in an alloy it also counts how the atoms share the space.", "Our own script averages the atoms' charges, and gives any maximum of the density on a bond between two like atoms of a non-metal or metalloid to those atoms.", "Electrons between the atoms, as in an electride, count as an atom's unless the density has a maximum there."], "values": {"mean_charges_e": {"Sc": 1.5, "Ge": -2.27, "S": -1.65}, "charges_of_unlike_sites_e": {"Sc1": 1.42, "Sc2": 1.58, "Sc3": 1.32, "Sc4": 1.65, "S1": -1.53, "S2": -1.66, "S3": -1.69}, "mean_basin_volumes_Å3": {"Sc": 12.0, "Ge": 33.6, "S": 24.7}}, "structure": {"cell": {"a": 3.707, "b": 12.062, "c": 21.574}, "sites": [["Sc", "4c", 0, 0.4677, 0.25], ["Sc", "8f", 0, 0.094, 0.6148], ["Sc", "8f", 0, 0.1837, 0.1783], ["Sc", "8f", 0, 0.3606, 0.537], ["Ge", "4c", 0, 0.8047, 0.25], ["S", "4a", 0, 0, 0], ["S", "8f", 0, 0.2749, 0.0726], ["S", "8f", 0, 0.4526, 0.6429]], "relaxed_in": "r²SCAN", "starting_structure": "a calculated one from the Alexandria database"}, "ground_state": {"method": "r²SCAN", "program": "our DFT code", "energy_above_hull_meV_per_atom": 15, "magnetic_order": "none"}, "run_times": {"this_property": ["Our DFT code, r²SCAN single point with Bader charges (26 atoms, 216 k-points): 43 s on 16 vCPUs (AMD EPYC)."]}}